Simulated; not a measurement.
{"formula": "SrCu3Rh4O12", "space_group": "Im-3", "property": "relaxed structure and formation energy", "method": {"name": "r²SCAN", "program": "dft", "known_error": "On oxides and halides in our tests, it missed measured formation enthalpies by 0.07 eV per atom and volumes by 1% on average. Its competing phases and elements may have used any of our builds. Put on one zero, their energies agreed within 0.13 meV per atom in nine of ten, but about one magnetic run in fifty ended in another state."}, "notes": ["A learned potential took the relaxation's first steps, and DFT finished it. No distortion of lower symmetry was looked for, except any that an order of spins or orbitals brings, so the crystal may be unstable against one.", "The hull is built from a list of measured and predicted phases of these elements, in the same method. Most of those were relaxed by a learned potential and then loosely by DFT, which in a few left the potential's cell as it was.", "In our tests the cohesive energies of 22 transition metals missed by 0.4 eV per atom on average, and a compound carries its elements' errors in proportion.", "The states at the Fermi level are averaged over about 0.1 eV.", "The formation energy is relative to fcc Sr (ferromagnetic in r²SCAN, unlike the real metal; the moments lower that metal by about 8 meV per Sr atom), fcc Cu, fcc Rh and O₂ molecules.", "Our list of phases has no other structure of this formula, so none was compared.", "r²SCAN binds monovalent Cu in oxides too weakly against divalent Cu and the metal, by about 0.1 eV for each Cu atom in our test against measurement. So it makes Cu₂O unstable against CuO and Cu, though the real one is stable.", "Without a U, r²SCAN can turn an insulating oxide or halide with moments into a metal.", "r²SCAN can give a metal moments that are too large, or that the real one lacks, and can choose the wrong order."], "structure": {"cell": {"a": 7.417}, "sites": [["Sr", "2a", 0, 0, 0], ["Cu", "6b", 0, 0.5, 0.5], ["Rh", "8c", 0.25, 0.25, 0.25], ["O", "24g", 0, 0.1697, 0.315]], "relaxed_in": "r²SCAN", "before_relaxation": {"source": "a calculated one from the Alexandria database", "space_group": "Im-3", "cell": {"a": 7.532}, "sites": [["Sr", "2a", 0, 0, 0], ["Cu", "6b", 0, 0.5, 0.5], ["Rh", "8c", 0.25, 0.25, 0.25], ["O", "24g", 0, 0.1688, 0.3122]]}}, "values": {"formation_energy_eV_per_atom": -1.133, "energy_above_hull_meV_per_atom": 2, "cohesive_energy_eV_per_atom": 4.6, "band_gap_eV": 0.0, "states_at_fermi_level_per_eV_per_atom": 0.51, "unenhanced_sommerfeld_coefficient_mJ_per_K2_per_mol_of_atoms": 1.2, "density_g_per_cm3": 7.18, "volume_Å3_per_atom": 10.2, "magnetic_order": "ferromagnetic", "kind_of_order_is_decided_in_this_method": true, "net_moment_μB_per_formula_unit": 1.0, "dimensions_of_bonding": 3, "is_polar": false, "nearest_neighbours_Å": {"Cu–O": 1.86, "Rh–O": 2.01, "Sr–O": 2.65}, "neighbours": {"Sr": "12 O at 2.65 Å [SrO₁₂ icosahedron]", "Cu": "4 O at 1.86 Å [CuO₄ square, angles 85 to 95°]", "Rh": "6 O at 2.01 Å [RhO₆ octahedron]", "O": "1 Cu at 1.86 Å, 2 Rh at 2.01 Å and 1 Sr at 2.65 Å"}, "shortest_distances_of_other_pairs_Å": {"Sr–Rh": 3.21, "Cu–Rh": 3.21, "Sr–Cu": 3.71, "Cu–Cu": 3.71, "Rh–Rh": 3.71}, "lowest_mixture_of_other_formulas": [{"formula": "Sr3Rh16O32", "space_group": "P-1", "share_of_atoms": 0.425, "formation_energy_eV_per_atom": -1.254, "structure_is_from": "the Materials Project"}, {"formula": "CuO", "space_group": "C2/c", "share_of_atoms": 0.2, "formation_energy_eV_per_atom": -0.771, "structure_is_from": "the Materials Project"}, {"formula": "RhO2", "space_group": "P4_2/mnm", "share_of_atoms": 0.2, "formation_energy_eV_per_atom": -0.956, "structure_is_from": "the Materials Project"}, {"formula": "SrCu2O4", "space_group": "I4_1/a", "share_of_atoms": 0.175, "formation_energy_eV_per_atom": -1.467, "structure_is_by_analogy": true}], "energy_above_that_mixture_meV_per_atom": 2}, "notes_on_the_results": {"notes": ["Through its 12 O, Sr shares faces with 8 Rh, and edges with 6 Cu. Through its 4 O, Cu shares edges with 2 Sr, and corners with 8 Rh. Through its 6 O, Rh shares faces with 2 Sr, and corners with 6 Cu and 6 Rh (Rh–O–Rh 135°).", "The relaxed crystal is itself among the listed phases, one from Alexandria."]}, "run_times": {"relaxation_and_ground_state": ["The learned potential PET-MAD, first guess at the structure, which DFT may not use (20 atoms): 15 s on 4 vCPUs (AMD EPYC).", "r²SCAN single point, 6 runs (20 atoms): from 7 s (5×5×5 k-mesh, light settings) to 22 s (8×8×8 k-mesh) on 4 vCPUs (AMD EPYC), summing to 86 s.", "r²SCAN single point, 5 runs (spin-polarised): from 9 s (20 atoms, 5×5×5 k-mesh, light settings) to 13 s (20 atoms, 8×8×8 k-mesh) on 16 vCPUs (AMD EPYC), summing to 55 s.", "r²SCAN relaxation (20 atoms, 6×6×6 k-mesh, spin-polarised, 5 steps): 18 s on 16 vCPUs (AMD EPYC).", "r²SCAN single point with band energies, 2 runs (20 atoms, 8×8×8 k-mesh, spin-polarised): 15 s (bands at 16 k-points) and 19 s (bands at 64 k-points) on 16 vCPUs (AMD EPYC).", "Together these used 35 vCPU-minutes."]}}